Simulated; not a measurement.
{"subject": "Segregation of Al to the coincidence interface of Cu(111) with O-terminated α-Al2O3(0001)", "series": ["Guests at the coincidence interface of Cu(111) with O-terminated α-Al2O3(0001), in which the guest changes", "Al at the interfaces of Cu (fcc), in which the other material or the faces that meet changes"], "method": "Plane-wave PAW r²SCAN, at a cutoff of 540 eV, with no spin–orbit coupling, zero-point energy or entropy. The periodic cell has 182 sites and one guest for every 0.72 nm² of the interface, 9.1 Å from its images. Its size is fixed, and its second interface, whose atoms are held, is 13.9 Å away across the Cu. The learned potential PET-MAD proposed forms at the interface from 30 starts. r²SCAN relaxed 8 of those forms, mostly the likeliest to be lowest. The perfect crystal, in a cell of 108 sites, was searched likewise. The starts had the guest both on sites and in holes, and an atom that it replaces goes to the perfect crystal. A guest beside a vacancy wasn't tried, and a large one may lie lower there. Nor was it tried on the sites of the Al2O3 or inside that, where it may lie lower. Relaxations ran to 0.015 eV/Å, looser than the program's default, on 6 k-points with a Gaussian smearing of 0.25 eV. Each energy is a single point on 36 k-points, at a smearing of 0.15 eV, with a search for lower electronic states, extrapolated to no smearing. In those the program solves a few k-points and interpolates to the rest, which isn't its default, and the search's trials take a coarser mesh. The other cells' meshes are about as dense. The other methods are such single points on r²SCAN's lowest structures, scaled to their own volume of Cu: PBEsol (510 eV, lengths × 0.9964) and RPBE (510 eV, lengths × 1.0269). Neighbours are an element's atoms up to 1.25 times as far as its nearest. A segregation energy is a form's energy less that of the guest's lowest form in the perfect crystal, so a negative one means that the interface binds it. Whether the guest would dissolve or precipitate isn't tested.", "known_errors": "In our tests on 6 cases at interfaces, twice the area moved the lowest segregation energy by 0.04 eV on average (8% of the mean size, and at most 0.11 eV), and the change in the work of separation by 0.07 eV on average (8% of the mean size, and at most 0.18 eV). Harder searches on other potentials found a form over 0.05 eV lower, in the bulk or at the interface, in none of 20 random cases, and on the faces in 4 of 20. None of those tests had a compound wire or SiO2. ", "lab_check": "Too few measurements could be compared to pass or fail our segregation energies at interfaces. Against the only one, a loosely measured enthalpy at Al's interface with Al₂O₃, r²SCAN bound the guest too weakly, by 57% of the measured size.", "clean_interface": {"method": "r²SCAN", "surface_cells_of_wire_and_partner": [13, 4], "angle_between_their_shortest_lattice_vectors_deg": 13.9, "wire_strain_percent": 0, "partner_principal_strains_percent": [-4.2, -4.2], "wire_thickness_A": 13.9, "partner_thickness_A": 10.4, "wire_atoms_in_a_full_layer": 13, "wire_atoms_added_at_the_interface": -1, "wires_outer_layers": [{"atoms": 12, "spacing_from_the_partners_first_layer_A": 1.38}], "pairs_across_the_interface": {"Cu-Al": {"shortest_A": 2.83, "within_3.04_A": {"pairs_per_nm2": 25.0, "mean_A": 2.91}}, "Cu-O": {"shortest_A": 1.97, "within_2.38_A": {"pairs_per_nm2": 50.0, "mean_A": 2.06}}}, "parted_face": "The faces keep the interface's own arrangement or number of atoms, so they aren't both perfect.", "work_of_adhesion_against_a_perfect_face_J_m2": 4.87, "work_of_parting_one_layer_within_the_wire_J_m2": 3.16, "bonds_that_the_partners_bare_face_formed_A": {"O-O": [1.38, 1.47, 1.48, 1.5, 1.55, 1.55]}, "found_by": "learned potentials' searches over translations and the number of the wire's atoms, with the lowest forms relaxed in r²SCAN. The orientation and termination were chosen, and the interface was kept sharp."}, "doubts": ["Some of these results are doubtful; see the notes after them."], "in_the_perfect_crystal": [{"form": "in place of Cu", "r²SCAN": {"site_without_the_guest": {"neighbours": "12 Cu at a mean 2.53 Å", "Voronoi_volume_A3": 11.4}, "guest_to_neighbours_A": {"Cu": [2.54, 2.54, 2.54, 2.54, 2.54, 2.54, 2.54, 2.54, 2.54, 2.54, 2.55, 2.55]}, "guest_Voronoi_volume_A3": 11.7, "largest_move_of_the_host_A": 0.02, "guest_Bader_charge_e": 1.75}}], "at_the_interface": [{"form": "interstitial, 1.5 Å from the plane, towards the Al2O3", "such_places_per_nm2": 4.17, "note": "The boundary slid or rebuilt around the guest, so this energy belongs to the cell's coverage and not to a lone atom.", "r²SCAN": {"nearest_site_of_the_clean_cell_A": 1.78, "guest_to_neighbours_A": {"O": [1.74, 1.74, 1.76, 1.95, 1.96, 2.03]}, "guest_Voronoi_volume_A3": 6.5, "largest_move_of_the_host_A": 1.55, "guest_Bader_charge_e": 2.58, "segregation_energy_eV": -5.3}}, {"form": "off its site, 1.5 Å from the plane, towards the Al2O3, with one Cu site left empty 2.5 Å away", "such_places_per_nm2": 4.17, "r²SCAN": {"site_without_the_guest": {"neighbours": "3 O at a mean 2.04 Å and 8 Cu at a mean 2.63 Å", "Voronoi_volume_A3": 10.6}, "guest_off_that_site_A": 2.53, "guest_to_neighbours_A": {"O": [1.75, 1.76, 1.76, 1.93, 1.97, 1.99]}, "guest_Voronoi_volume_A3": 6.4, "largest_move_of_the_host_A": 0.36, "guest_Bader_charge_e": 2.58, "segregation_energy_eV": -5.19}}, {"form": "interstitial, 1.6 Å from the plane, towards the Al2O3", "such_places_per_nm2": 1.39, "r²SCAN": {"nearest_site_of_the_clean_cell_A": 1.82, "guest_to_neighbours_A": {"O": [1.76, 1.76, 1.76, 1.93, 1.93, 1.93]}, "guest_Voronoi_volume_A3": 6.3, "largest_move_of_the_host_A": 0.27, "guest_Bader_charge_e": 2.59, "segregation_energy_eV": -5.06}}, {"form": "in place of Cu, 0.7 Å from the plane (the tightest site)", "such_places_per_nm2": 4.17, "r²SCAN": {"site_without_the_guest": {"neighbours": "3 O at a mean 2.05 Å and 9 Cu at a mean 2.61 Å", "Voronoi_volume_A3": 10.1}, "guest_off_that_site_A": 0.41, "guest_to_neighbours_A": {"O": [1.73, 1.76, 1.79]}, "guest_Voronoi_volume_A3": 9.7, "largest_move_of_the_host_A": 0.28, "guest_Bader_charge_e": 2.34, "segregation_energy_eV": -3.74}}, {"form": "in place of Cu, 0.7 Å from the plane", "such_places_per_nm2": 4.17, "r²SCAN": {"site_without_the_guest": {"neighbours": "3 O at a mean 2.08 Å and 8 Cu at a mean 2.59 Å", "Voronoi_volume_A3": 10.4}, "guest_off_that_site_A": 0.56, "guest_to_neighbours_A": {"O": [1.72, 1.76, 1.77]}, "guest_Voronoi_volume_A3": 9.8, "largest_move_of_the_host_A": 0.36, "guest_Bader_charge_e": 2.4, "segregation_energy_eV": -3.68}}, {"form": "in place of Cu, 0.7 Å from the plane", "such_places_per_nm2": 4.17, "r²SCAN": {"site_without_the_guest": {"neighbours": "3 O at a mean 2.07 Å and 9 Cu at a mean 2.59 Å", "Voronoi_volume_A3": 10.2}, "guest_off_that_site_A": 0.45, "guest_to_neighbours_A": {"O": [1.75, 1.76, 1.78]}, "guest_Voronoi_volume_A3": 9.6, "largest_move_of_the_host_A": 0.2, "guest_Bader_charge_e": 2.36, "segregation_energy_eV": -3.62}}, {"form": "in place of Cu, 2.9 Å from the plane (the roomiest site)", "such_places_per_nm2": 4.17, "r²SCAN": {"site_without_the_guest": {"neighbours": "10 Cu at a mean 2.50 Å", "Voronoi_volume_A3": 11.8}, "guest_to_neighbours_A": {"Cu": [2.33, 2.46, 2.5, 2.5, 2.53, 2.56, 2.57, 2.57, 2.62, 2.64, 2.84]}, "guest_Voronoi_volume_A3": 12.0, "largest_move_of_the_host_A": 0.09, "guest_Bader_charge_e": 1.73, "segregation_energy_eV": -0.04}}], "lowest_form": {"segregation_energy_eV": {"r²SCAN": -5.19, "PBEsol": -4.54, "RPBE": -4.85}, "agreement": "The methods agree on the sign. In r²SCAN, PBEsol and RPBE the interface binds the guest. They span 0.65 eV, or 13% of the largest."}, "cohesion": {"method": "The cell is parted between its two materials by 13 Å of vacuum, with a dipole correction, and relaxed. The change in the work of separation is the guest's energy on the faces less that in its lowest form at the interface (Rice and Wang's measure), so a positive one strengthens it and a negative one embrittles it. This is ideal brittle parting, with no plasticity, and it matters only as far as the guest gathers there. r²SCAN relaxed 4 of the potential's forms on the faces. Some places that would also draw an added Cu atom out of the perfect crystal aren't counted for an added guest. The two materials stay joined at the cell's second interface.", "lab_check": "This sort missed its lab check, of the sign of a guest's effect on adhesion. With the guest in the lowest form that counted on either face, r²SCAN (in some cases r²SCAN+rVV10) had the right sign in 12 of 13 cases where it lowers a measured adhesion, and in 6 of 11 where it raises one (3 of 11 before we found values on oxides' faces unsound, and stopped counting them). With the guest kept on the wire's face those were 9 of 13 and 9 of 11. Most of the measurements are loose, and a bare face can be far more reactive than a real one.", "doubts": ["The bare oxygen-rich face is far more reactive than a real one, and the lowest way of pairing its oxygens wasn't searched for.", "Some of these results are doubtful; see the notes after them."], "with_the_guest_on_the_face_of_the_wire": {"form": "added, 0.1 Å beyond the outermost plane of the face of Cu", "r²SCAN": {"guest_to_neighbours_A": {"Cu": [2.53, 2.53, 2.53, 2.54, 2.54, 2.54, 2.63, 2.63, 2.63]}, "largest_move_of_the_host_A": 0.07, "guest_Bader_charge_e": 1.37, "change_in_work_function_eV": 0.11, "segregation_energy_eV": -1.05}, "change_in_work_of_separation_eV_per_guest": {"r²SCAN": 4.14, "PBEsol": 3.44, "RPBE": 4.09}, "at_this_coverage": {"r²SCAN": {"J_m2": 0.92, "percent_of_the_clean_work": 17.0}}, "agreement": "The methods agree on the sign. In r²SCAN, PBEsol and RPBE it raises the work of this parting, which may not be the easiest. They span 0.70 eV, or 17% of the largest."}, "with_the_guest_on_the_face_of_the_other_material": "No value is given. That parting may be the easier one.", "notes_on_the_results": {"doubts": ["Relaxed again without the guest, the host of the form on the Cu ends in another form, 1.36 eV below the clean parted cell in r²SCAN. The guest's energies there count from that host. If it takes that form only once the guest has gone, they're too high by as much.", "In r²SCAN and RPBE, on the faces, the cell without the guest is magnetic, which may be an artefact.", "The clean Cu parts more easily within itself, so this isn't where the joint would break, and its own atoms may also gain by staying on the other face.", "So its faces are metastable, and the value of a guest that disturbs them is unsure by up to about 2.3 eV."]}}, "structure": {"about": "The lowest form at the interface, relaxed in r²SCAN, in Å, from the guest outwards. The interface is normal to z.", "cell": [[8.849, 2.19, 0.0], [-6.321, 6.569, 0.0], [-5.057, 1.46, 24.234]], "atoms": "Al 0.00 0.00 0.00; O 0.45 1.50 -0.78; O -1.51 -0.43 -0.80; O 1.12 -1.11 -0.78; O -1.02 1.00 1.30; O -0.34 -1.45 1.29; O 1.45 0.38 1.31; Al 0.04 -0.03 2.47; Al -2.56 0.74 0.11; Al -0.61 2.61 0.35; Al 1.97 1.85 0.13; Al 0.67 -2.63 0.11; Al -1.95 -1.89 0.32; Al 2.62 -0.77 0.35; Cu 1.46 0.11 -2.39; Cu -0.80 -1.54 -2.43; O -2.00 2.15 -0.78; O 2.86 0.66 -0.86; O -0.82 -2.82 -0.86; O -2.89 -0.66 1.37; O 0.93 2.81 1.39; O 2.03 -2.22 1.38; Cu 1.02 2.78 -2.34; Al -2.54 0.68 2.73; Al 1.93 1.84 2.73; Al 0.70 -2.61 2.73; O -1.35 -0.36 3.60; O 0.44 1.32 3.61; O 1.01 -1.06 3.62; Cu -3.16 -0.70 -2.31; Cu 2.43 -2.31 -2.31; O 3.59 -1.74 -0.86; O -3.99 0.44 -0.87; O -3.49 1.71 1.38; O 2.41 3.26 -0.85; O 1.65 -3.70 -0.88; Cu -1.39 3.21 -2.29; O -1.61 3.73 1.39; O -2.39 -3.31 1.36; O 4.09 -0.47 1.37; Cu 0.20 -0.81 -4.42; Cu -1.17 1.31 -4.14; Cu -3.43 1.91 -2.22; Cu 0.17 -3.96 -2.30; Cu 3.98 -0.28 -2.26; Cu 3.40 2.27 -2.30; O -2.13 2.23 3.55; O -0.84 -3.03 3.55; O 3.06 0.71 3.57; Cu 1.40 1.37 -4.38; Al 0.03 -0.04 5.02; Al -3.12 3.26 2.26; Al -4.40 -1.13 2.26; Cu -2.29 -0.94 -4.46; Cu 2.66 -0.89 -4.34; Al -0.60 2.53 4.48; Al -1.87 -1.86 4.48; Al 2.57 -0.77 4.49; Al -5.03 1.45 0.33; Al 5.07 -1.48 0.10; O -0.06 4.02 3.58; O -4.03 0.21 3.58; O -3.43 -2.14 3.58; O 3.58 -1.97 3.59; Cu -1.10 -3.09 -4.36; Cu 1.35 -3.11 -4.33; Cu 0.04 3.53 -4.36; O 5.58 -0.07 -0.90; O -5.56 -0.04 1.38; Cu -3.70 1.16 -4.40; Al 5.08 -1.49 2.71; O -1.02 1.17 5.77; O -0.47 -1.56 5.80; Cu 3.98 1.22 -4.36; O 1.59 0.26 5.83; Cu 2.62 3.46 -4.34; O -4.48 2.90 3.59; O -2.82 -0.83 5.77; O 0.78 2.84 5.79; Cu -1.14 -0.13 -6.43; O 2.16 -2.13 5.82; Cu 3.80 -3.14 -4.35; Cu 1.40 -0.12 -6.44; Al -3.12 3.25 4.94; O 6.09 -2.63 -0.85; Cu 0.10 2.04 -6.38; Al -4.39 -1.13 4.94; O -6.04 2.64 1.37; Cu 5.17 -0.92 -4.33; Cu 0.10 -2.33 -6.42; Al -5.02 1.43 4.49; O -1.57 3.57 5.78; O -2.27 -3.22 5.79; O -3.64 1.73 5.76; O 3.94 -0.43 5.82; Cu 6.52 -1.32 -2.30; Cu -2.42 2.02 -6.39; Cu 2.66 2.05 -6.42; Cu 2.61 -2.34 -6.40; Al -2.49 0.69 6.83; Al 1.92 1.80 6.82; Al 0.67 -2.62 6.82; Cu -3.67 -0.17 -6.46; Al -0.61 2.49 7.04; Al -1.87 -1.84 7.04; Cu 3.91 -0.16 -6.41; Al 2.57 -0.77 7.06; O -6.57 1.18 3.59; O -5.45 0.06 5.79; O -1.48 -0.39 7.96; O 0.50 1.47 8.02; Al -7.56 2.18 2.26; O 1.16 -1.30 8.10; Cu -4.96 2.04 -6.40; O -2.06 2.10 7.96; Cu 0.09 0.61 -8.47; Cu 5.14 -2.35 -6.41; O -0.77 -2.89 8.02; O 2.81 0.70 8.10; Al 5.12 -1.49 6.82; O -5.99 2.46 5.79; Cu 1.35 -1.58 -8.46; Cu -1.19 -1.59 -8.48; Al -4.99 1.41 7.04; Cu -2.44 0.61 -8.49; O -3.92 0.35 7.96; Cu 2.63 0.62 -8.47; O -0.26 3.97 8.02; O -3.31 -2.29 8.02; Cu -1.17 2.79 -8.47; Cu 1.36 2.80 -8.46; O 3.72 -1.72 8.10; Cu 6.43 -0.18 -6.44; Al -7.55 2.15 4.93; Cu 0.08 -3.77 -8.47; Cu 3.88 -1.59 -8.46; Cu 1.21 0.12 9.41; Cu 2.62 -3.77 -8.46; O -4.66 2.89 8.02; Cu 3.88 2.82 -8.49; Cu -1.23 0.01 9.71; Cu 0.04 -2.15 9.61; Cu 5.14 0.60 -8.49; Cu 0.04 2.22 9.71; Cu 2.48 -2.39 9.41; Cu 4.01 -0.04 9.41; Cu -2.53 2.11 9.71; Cu -2.43 -2.26 9.71; Cu 7.68 -2.35 -6.41; O -6.45 0.98 8.02; Cu -3.70 -0.06 9.71; Cu 0.06 -0.84 -10.52; Cu -1.29 4.30 9.61; Cu 1.34 1.37 -10.51; Cu -1.18 1.35 -10.54; Cu 6.41 -1.60 -8.49; Cu 2.60 -0.83 -10.48; Cu -2.47 -0.83 -10.55; Cu 1.33 -3.02 -10.51; Cu -5.08 2.11 9.71; Cu -3.71 1.38 -10.54; Cu 3.86 1.39 -10.52; Cu -6.21 -0.08 9.61; Cu 3.89 -3.03 -10.52; Cu 0.08 -0.78 11.64; Cu 5.13 -0.83 -10.52; Cu 2.58 -0.80 11.45; Cu 1.32 1.37 11.63; Cu -1.21 1.41 11.71; Cu -2.46 -0.81 11.72; Cu -7.55 2.15 9.12; Cu -1.17 -3.01 11.62; Cu 0.05 3.63 11.63; Cu -3.75 1.38 11.72; Cu -2.50 3.60 11.65; Cu -3.76 -2.98 11.64; Cu -5.00 -0.83 11.64; Cu 6.41 -3.02 -10.56; Cu 7.65 -0.85 -10.56; Cu -4.99 3.60 11.64; Cu -6.30 1.37 11.64; Cu 8.90 -3.00 -10.55"}, "notes_on_the_results": {"doubts": ["A form at the interface that relaxed about 0.1 eV lower isn't counted, since in it the host slid or rebuilt.", "In its lowest form at the interface the guest has slipped into or just under the first layer of the Al2O3, and deeper places there may be lower still.", "In r²SCAN and RPBE, at the interface, the cell without the guest is magnetic, which may be an artefact."]}, "run_times": ["relaxations with the learned potential PET-MAD, which propose the guest's sites, 3 runs (108 to 182 atoms): 103 to 642 s each on 16 vCPUs (AMD EPYC, Intel Xeon).", "r²SCAN relaxation, 5 runs (108 to 182 atoms): 102 to 338 s each on 8 vCPUs (AMD EPYC).", "r²SCAN single point, with a search for lower electronic states, in the DFT code, 3 runs (108 to 182 atoms): 44 to 153 s each on one H200.", "r²SCAN single point, with a search for lower electronic states, in the DFT code (108 atoms): 615 s on 16 vCPUs (Intel Xeon).", "PBEsol stresses of the perfect crystal, for its lattice, in the DFT code (1 atoms): 4 s on 16 vCPUs (AMD EPYC).", "PBEsol single point, with a search for lower electronic states, in the DFT code (108 atoms): 404 s on 16 vCPUs (AMD EPYC).", "PBEsol single point, with a search for lower electronic states, in the DFT code (108 atoms): 24 s on one H200.", "RPBE stresses of the perfect crystal, for its lattice, in the DFT code (1 atoms): 5 s on 16 vCPUs (AMD EPYC).", "RPBE single point, with a search for lower electronic states, in the DFT code (108 atoms): 368 s on 16 vCPUs (Intel Xeon).", "RPBE single point, with a search for lower electronic states, in the DFT code (108 atoms): 30 s on one H200.", "r²SCAN relaxation, 16 runs (182 to 183 atoms): 208 to 1,929 s each on 16 vCPUs (AMD EPYC, AMD EPYC 9755, Intel Xeon).", "r²SCAN single point, with a search for lower electronic states, in the DFT code, in which at least one calculation stopped for want of memory, 2 runs (182 atoms): 1,201 to 1,398 s each on 16 vCPUs (AMD EPYC).", "r²SCAN single point, with a search for lower electronic states, in the DFT code, 7 runs (182 to 183 atoms): 551 to 1,183 s each on 32 vCPUs (AMD EPYC, Intel Xeon).", "PBEsol single point, with a search for lower electronic states, in the DFT code, 2 runs (182 atoms): 441 to 472 s each on 32 vCPUs (AMD EPYC, Intel Xeon).", "RPBE single point, with a search for lower electronic states, in the DFT code, 2 runs (182 atoms): 505 to 654 s each on 32 vCPUs (AMD EPYC).", "r²SCAN relaxation, 3 runs (182 atoms): 23 to 46 s each on one H100.", "r²SCAN single point, with a search for lower electronic states, in the DFT code, 3 runs (182 to 183 atoms): 101 to 166 s each on one H100.", "PBEsol single point, with a search for lower electronic states, in the DFT code, 4 runs (182 to 183 atoms): 66 to 78 s each on one H100.", "RPBE single point, with a search for lower electronic states, in the DFT code, 4 runs (182 to 183 atoms): 68 to 96 s each on one H100."]}